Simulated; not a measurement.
{"formula": "Mo2Se3S", "space_group": "P-6m2", "property": "Seebeck coefficient against doping and temperature", "of": {"carriers": "electrons"}, "method": {"name": "Boltzmann equation at a constant relaxation time, on HSE06's bands with spin–orbit coupling, as our own script fitted them to its levels and r²SCAN's", "program": "The DFT code and BoltzTraP2 26.3.1", "known_error": "In our tests on 16 doped crystals with gaps under 1 eV in r²SCAN, it missed 66 measured coefficients by 20 μV/K in the median, and nine in ten by under 70."}, "notes": ["BoltzTraP2 interpolated the bands from 49 k-points that symmetry leaves distinct, and misses further points near the edges by about 17 meV.", "Each mass is that of one parabolic band with as many electrons and the same conductivity or Seebeck coefficient. Those are of the electrons alone, and count the undoped crystal's own among them.", "While one sign of carrier conducts, the coefficient depends on how the relaxation time changes with energy, and not on its length. The second set of values has scattering in proportion to the density of states, which in doped crystals missed measurements by more, nearly always falling short, and sometimes had the wrong sign.", "The highest power factor is sought among the dopings of 10¹⁷ to 10²¹ per cm³ that give the coefficient the carriers' own sign, and leave the Fermi level within 0.5 eV of the gap.", "Doping only moves the Fermi level in the static crystal's bands, which is crude at 10²¹ per cm³. Phonon drag and polarons are left out, and whether the crystal can be so doped or so heated isn't calculated."], "caution": "Some of these results are doubtful; see the notes after them.", "values": {"seebeck_coefficient_microvolt_per_K": null}, "structure": {"cell": {"a": 3.27, "c": 25.868}, "sites": [["Mo", "1a", 0, 0, 0], ["Mo", "1b", 0, 0, 0.5], ["Mo", "2h", "1/3", "2/3", 0.2456], ["Se", "2g", 0, 0, 0.1811], ["Se", "2g", 0, 0, 0.3102], ["Se", "2h", "1/3", "2/3", 0.4355], ["S", "2h", "1/3", "2/3", 0.059]], "relaxed_in": "r²SCAN+rVV10", "starting_structure": "a calculated one from the Alexandria database"}, "ground_state": {"method": "r²SCAN+rVV10", "program": "dft", "energy_above_hull_meV_per_atom": 9, "magnetic_order": "none"}, "notes_on_the_results": {"notes": ["The interpolation misses further points near the edges by about 17 meV, which is more than our check allows. So the figures are only a guide, and aren't counted as this crystal's values.", "The bands are r²SCAN's, corrected by a fit to HSE06's own levels at 35 k-points. Near the edges the fit misses a point that is left out of it by about 2 meV, on average.", "The bands have a gap of 0.69 eV, against a gap of 0.42 eV in r²SCAN with spin–orbit coupling. HSE06 was made self-consistent on a thin k-mesh, which can widen a narrow gap by about 0.05 eV.", "Within 0.3 eV of their bottom, the conduction bands have minima at K (2 valleys, with one spin) and at K (2 valleys, with one spin, 0.02 eV higher). Valleys with a barrier of under 15 meV between them count as one. Where the coupling parts the spins, a valley that is named for a point may lie beside it.", "The undoped crystal's own electrons and holes change the coefficient by 10 μV/K or more up to 10¹⁹ per cm³ at 900 K, and the second set's often at heavier doping and lower temperature too. Those values hang on the gap, and on giving electrons and holes the same relaxation time.", "The undoped values hang on the gap, and the coefficient above all on the assumption that electrons and holes have the same relaxation time. At 600 K they hold only for a perfect crystal, since a real one's defects can outnumber so few carriers. At 300 K the gap is too wide for the sums to give them.", "A null Seebeck coefficient at one doping is where the Fermi level would lie over 0.5 eV beyond the gap, which wasn't calculated.", "The values without an axis are for grains of all orientations side by side. It can conduct under 5% as well along c as it does at best, so the coefficient there is of little use, and a few carriers of the other sign can set it.", "The remaining notes are on the crystal's structure and ground state.", "The crystal's relaxation began in space group P3m1 with 12 atoms in the primitive cell, and ended within 0.03 Å of the higher symmetry of space group P-6m2.", "In r²SCAN+rVV10, a gap as narrow as this crystal's is often half the real one, or less."]}, "run_times": {"this_property": ["r²SCAN single point, 2 runs (12 atoms): 7 s (49 k-points) and 17 s (288 k-points) on 4 vCPUs (AMD EPYC).", "r²SCAN single point with band energies (12 atoms, 200 k-points, bands at 79 k-points): 16 s on 16 vCPUs (AMD EPYC).", "r²SCAN single point with band energies (12 atoms, 200 k-points, bands at 27 k-points): 21 s on 4 vCPUs (AMD EPYC).", "r²SCAN+SOC single point with band energies, 5 runs (12 atoms, 162 k-points): from 20 s (bands at 5 k-points) to 47 s (bands at 51 k-points) on 16 vCPUs, summing to 2.5 min.", "Gaussian-process model of a hybrid's correction to the bands, 3 runs: 1 s each on 4 vCPUs, summing to 3 s.", "HSE06+SOC single point with band energies, 4 runs (12 atoms, 25 k-points, light settings): from 1.9 min (bands at 6 k-points) to 2.2 min (bands at 9 k-points) on 32 vCPUs (AMD EPYC), summing to 8.4 min.", "BoltzTraP2, band interpolation and Boltzmann transport (12 atoms, 18 bands, 49 irreducible k-points): 4 s on 4 vCPUs (AMD EPYC).", "BoltzTraP2, band interpolation and search for valleys (12 atoms, 18 bands, 49 irreducible k-points): 3 s on 4 vCPUs (AMD EPYC).", "Together these used 5.3 vCPU-hours."]}}